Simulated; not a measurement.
{"formula": "Rb2LiAlP2", "space_group": "Ibam", "property": "spin–orbit splittings at the band edges", "method": {"name": "r²SCAN with spin–orbit coupling", "program": "dft", "known_error": "In our tests on 11 semiconductors with no atom heavier than tellurium, r²SCAN's split-off energies were typically 5% under the measured ones (in Carrier and Wei, arXiv:cond-mat/0403409), while its gaps are usually too narrow, and its spin splittings have had only one test against measurement (Sakano et al., arXiv:1205.3005)."}, "notes": ["The bands, and so the gap, were made self-consistent with spin–orbit coupling, with no atom moved.", "The crystal has an inversion, which with time reversal keeps every level twofold, so no band's spins are split.", "Coordinates of k are in the reciprocal axes of the conventional cell.", "The remaining notes are on the crystal's structure and ground state.", "The gap in r²SCAN+rVV10 is typically 20 to 30% too narrow, by our tests."], "values": {"r²SCAN_gap_without_the_coupling_eV": 2.31, "r²SCAN_gap_with_the_coupling_eV": 2.31, "valence_top_at": "near k = (0.46, 0, 0)", "conduction_bottom_at": "near k = (0, 1, 0.42)", "valence_spin_splitting_meV": 0, "valence_spin_splitting_coefficient_α_eV_Å": 0, "conduction_spin_splitting_meV": 0, "conduction_spin_splitting_coefficient_α_eV_Å": 0}, "structure": {"cell": {"a": 6.224, "b": 15.324, "c": 6.141}, "sites": [["Rb", "8j", 0.2244, 0.1756, 0], ["Li", "4a", 0, 0, 0.25], ["Al", "4b", 0.5, 0, 0.25], ["P", "8j", 0.2193, 0.4161, 0]], "relaxed_in": "r²SCAN+rVV10", "starting_structure": "a calculated one, made by putting other elements into a structure from the Materials Project or the Crystallography Open Database and relaxing it with the learned potential PET-OMat"}, "ground_state": {"method": "r²SCAN+rVV10", "program": "dft", "energy_above_hull_meV_per_atom": 0, "magnetic_order": "none"}, "notes_on_the_results": {"notes": ["Without the coupling, neither edge is a threefold level that lies clear of the other bands, so no split-off energy is given."]}, "run_times": {"this_property": ["r²SCAN single point, 2 runs (12 atoms): 8 s (32 k-points) and 9 s (147 k-points) on 4 vCPUs.", "r²SCAN single point with band energies, 2 runs (12 atoms, 32 k-points, bands at 62 k-points): 4 to 5 s each on 16 vCPUs (AMD EPYC).", "r²SCAN+SOC single point with band energies (12 atoms, 32 k-points, with a search for the band edges over many further k-points): 9 s on 16 vCPUs (AMD EPYC).", "Together these used 5.9 vCPU-minutes."]}}